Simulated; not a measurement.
{"formula": "IrS2", "space_group": "Pnma", "property": "relaxed structure and ground state", "method": {"name": "LAK", "program": "VASP 6.6.1", "in_general": "The crystal is relaxed with density functional theory in VASP, a plane-wave PAW code, using LAK, a meta-GGA functional, with spin. DFT starts from a learned potential's guess (PET-MAD or PET-OMat) where that lies near the starting structure, and from the starting structure too where the guess goes far. A few collinear magnetic orders are tried wherever a moment survives, and the relaxation keeps the starting symmetry unless such an order lowers it. All this is at 0 K, for perfectly ordered crystals, without zero-point energy, spin–orbit coupling, a Hubbard U or long-range dispersion forces. VASP gives the energies, forces and stresses, and our own optimiser moves the atoms and the cell, with the stress corrected for the finite cutoff."}, "values": {"volume_Å3_per_atom": 17.36, "density_g_per_cm3": 8.17, "formation_energy_eV_per_atom": -0.489, "band_gap_eV": 0.78, "least_direct_gap_eV": 0.89, "magnetic_order": "none"}, "structure": {"cell": {"a": 20.162, "b": 3.61, "c": 5.724}, "sites": [["Ir", "4c", 0.0769, 0.25, 0.0743], ["Ir", "4c", 0.3035, 0.25, 0.053], ["S", "4c", 0.1244, 0.25, 0.4515], ["S", "4c", 0.2642, 0.25, 0.6738], ["S", "4c", 0.3586, 0.25, 0.438], ["S", "4c", 0.4913, 0.25, 0.7207]], "relaxed_in": "LAK", "starting_structure": "a measured one from the Crystallography Open Database", "before_relaxation": {"space_group": "Pnma", "cell": {"a": 19.791, "b": 3.567, "c": 5.624}, "sites": [["Ir", "4c", 0.0769, 0.25, 0.076], ["Ir", "4c", 0.3038, 0.25, 0.0599], ["S", "4c", 0.1247, 0.25, 0.4531], ["S", "4c", 0.2631, 0.25, 0.672], ["S", "4c", 0.3585, 0.25, 0.4388], ["S", "4c", 0.4908, 0.25, 0.727]]}}, "measured": ["Measured at an unlisted temperature: a = 19.791 Å, b = 3.567 Å and c = 5.624 Å (Jobic et al., Journal of Solid State Chemistry 89, 315, 1990; COD 1538595). The relaxed volume is 4.9% larger. In the measured cell, the relaxed fractional coordinates put every atom within 0.04 Å of its measured place."], "notes_on_the_results": {"notes": ["Relaxed IrS₂: space group Pnma, 24 atoms in the primitive cell, 17.36 Å³ per atom, 8.17 g/cm³", "Neighbours: Ir1 has 6 S (3 at 2.36, 1 at 2.41 and 2 at 2.42 Å) [IrS₆ octahedron, angles 81 to 100°]. Ir2 has 6 S at 2.31 to 2.47 Å [IrS₆ octahedron, angles 81 to 99°]. S1 has 3 Ir (1 at 2.36 and 2 at 2.39 Å). S2 has 3 Ir (1 at 2.31 and 2 at 2.37 Å) and 1 S at 2.33 Å. S3 has 1 S at 2.33 Å and 3 Ir (2 at 2.36 and 1 at 2.47 Å). S4 has 3 Ir (1 at 2.41 and 2 at 2.42 Å). The shortest Ir–Ir distance is 3.61 Å.", "Formation energy: −0.489 eV per atom, from fcc Ir (space group Fm-3m) and orthorhombic S₈ (space group Fddd).", "Magnetism: no moments survive from a start with parallel spins.", "Band gap (LAK): 0.78 eV, indirect, from a point near k = (0, 0.16, 0.17) to Γ. The least direct gap is 0.89 eV, at Γ. Here k is in the reciprocal axes of the conventional cell."]}, "run_times": {"this_calculation": ["VASP, LAK single point (24 atoms, 18 k-points, spin-polarised, light settings): 7.2 min on 4 vCPUs (Intel Xeon).", "VASP, LAK single point, 2 runs (24 atoms): 3.8 min (48 k-points) and 6.1 min (96 k-points) on 16 vCPUs (AMD EPYC).", "The learned potential PET-OMat, finite-difference Hessian to precondition DFT's relaxation (24 atoms): 9 s on 4 vCPUs (AMD EPYC).", "VASP, LAK relaxation (24 atoms, 24 k-points, 5 steps): 9.0 min on 16 vCPUs (AMD EPYC).", "VASP, LAK single point with band energies (24 atoms, 48 k-points, bands at 95 k-points): 18 min on 16 vCPUs (AMD EPYC).", "Together these used 10 vCPU-hours."]}}